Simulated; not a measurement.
{"formula": "Cu3WO6", "space_group": "Pa-3", "property": "altermagnetism and spin splitting", "method": {"name": "r²SCAN+U (U = 3 eV on Cu and 3 eV on W)", "program": "dft", "known_error": "Its classing of a given order agreed with a second analysis for all 137 antiferromagnets in our tests, so it is as sure as the calculated order and structure."}, "notes": ["These values belong to the calculated collinear order, which may well not be the real one, and another order would have others.", "In the calculated order, spins are opposed in all of the Cu–Cu pairs at 2.97 Å and in none at 3.18 Å. The real crystal's pattern can be another.", "The values leave out spin–orbit coupling.", "The remaining notes are on the crystal's structure and ground state.", "In our tests on ten oxides and oxychlorides of divalent Cu, the gap in r²SCAN with a U missed measured ones by 0.4 eV on average, and was from 1.0 too narrow to 0.4 too wide.", "r²SCAN+U can choose the wrong magnetic order, or give one to a crystal that really has none."], "values": {"is_altermagnet": false, "largest_spin_moment_within_a_sphere_μB": 0.68, "best_other_order_less_best_altermagnet_meV_per_magnetic_atom": -2.7}, "structure": {"cell": {"a": 9.799}, "sites": [["Cu", "24d", 0.0965, 0.2495, 0.8598], ["W", "8c", 0.3834, 0.3834, 0.3834], ["O", "24d", 0.0383, 0.1949, 0.5565], ["O", "24d", 0.09, 0.7192, 0.697]], "relaxed_in": "r²SCAN+U (U = 3 eV on Cu and 3 eV on W)", "starting_structure": "a measured one from the Crystallography Open Database"}, "ground_state": {"method": "r²SCAN+U", "program": "dft", "energy_above_hull_meV_per_atom": 21, "magnetic_order": "antiferromagnetic"}, "notes_on_the_results": {"notes": ["It isn't an altermagnet, since an inversion takes one spin's atoms to the other's, which makes the two spins' bands the same at every k-point. Of the orders that were searched, the best altermagnet lies 2.7 meV per Cu higher. That compares the best order of each sort on the structure and k-points of the search's rougher runs, and so leaves out what each gains by relaxing."]}}